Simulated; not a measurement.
{"formula": "Na3MoO4Cl", "space_group": "P4/nmm", "property": "the gap and the moments in a hybrid functional", "method": {"name": "a hybrid functional, starting from the crystal as relaxed in r²SCAN", "program": "dft", "settings": {"hybrid": "r2SCANh"}, "run_in": "r²SCANh", "as_run": ["The DFT code calculated the crystal as relaxed in r²SCAN, with no atom moved, in r²SCANh, which has 10% exact exchange at every range, with the rest of exchange and correlation from r²SCAN."], "in_general": "Bands and any moments are made self-consistent in the hybrid from the ground state's magnetic order, with atoms held and without spin–orbit coupling. The less a crystal screens, the more exact exchange it needs. In our tests against 125 nonmagnetic solids' measured gaps, HSE06 was mostly nearer where PBE0 gave under 5 eV, which averaged 0.5 too wide. PBE0 was nearer above. Beyond 6.5 eV both fell short. The DFT code gives the levels and the moments, and our own scripts find the band edges among them."}, "notes": ["The DFT code calculated the crystal as relaxed in r²SCAN, with no atom moved, in r²SCANh, which has 10% exact exchange at every range, with the rest of exchange and correlation from r²SCAN."], "values": {"band_gap_by_r²SCANh_in_eV": 5.66}, "structure": {"origin_choice": 2, "cell": {"a": 7.456, "c": 5.304}, "sites": [["Na", "2c", 0.25, 0.25, 0.3566], ["Na", "4d", 0, 0, 0], ["Mo", "2b", 0.75, 0.25, 0.5], ["O", "8i", 0.25, 0.5602, 0.299], ["Cl", "2c", 0.25, 0.25, 0.8415]], "relaxed_in": "r²SCAN", "starting_structure": "a measured one from the Crystallography Open Database"}, "notes_on_the_results": {"notes": ["Band gap (r²SCANh): 5.66 eV, indirect, from Z to Γ. The least direct gap is 5.68 eV, at Γ. r²SCAN's own gap is 4.80 eV, and its least direct gap is 4.82 eV."]}, "run_times": {"this_calculation": ["r²SCANh single point with band energies (18 atoms, 16 k-points, bands at 1 k-point): 23 s on 16 vCPUs (Intel Xeon)."]}}